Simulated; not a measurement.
{"property": "binding of a point defect to a dislocation", "host": "Si", "host_structure": "diamond-cubic", "dislocation": "90° Shockley partial", "burgers_vector": "1/6⟨112⟩, 2.22 Å long", "line": "⟨110⟩", "glide_plane": "{111}", "form": "glide set, with the single-period reconstruction, which in r²SCAN lies 0.06 eV/Å above the lowest form found", "defect": "Ta in place of Si", "series": ["Substitutes for Si, and its vacancy, at the 90° Shockley partial (single period) in Si, by defect", "Ta in place of Si at the dislocations of Si, by dislocation", "Substitutional Ta at the 90° Shockley partial (single period) in diamond-cubic elements, by host"], "definition": "The defect's energy in the perfect crystal less that at its best place found at the core, each over the same cell without it, so that a positive value means attraction. The defect is defined by the atoms added and removed, and may take any shape. The main value has the Fermi level at the middle of each method's own gap, and on each side the charge that HSE06 makes stable there, among those found. The cores' own bands keep their filling.", "cell": "A periodic cell of 576 atoms, 15.4 Å long along the line, has two straight dislocations of opposite sign, joined by a ribbon of intrinsic stacking fault. Each lies 19 Å from the nearest other, and the cell was strained to cancel its mean stress, except along the line. One dislocation takes the defect.", "method": "Plane-wave PAW DFT in our DFT code, at 0 K, with no vibrations or spin–orbit coupling. Every run has a cutoff of 330 eV (the middle of its fade, and below the program's default for many elements) and Gaussian smearing of 0.01 eV. r²SCAN relaxed the structures, at its own lattice. The values in HSE06 and a dielectric-dependent r²SCAN hybrid (8.5% exact exchange, which is 1/ε∞ in r²SCAN) are single points on those. Each supercell's energy follows our DFT code's search for lower electronic states, magnetic ones included. The reference is a perfect supercell of 576 atoms with the same length along the line. Forces are under 0.02 eV/Å, at the k-point (¼, ¼, ¼). Charged cells have Kumagai and Oba's correction, with r²SCAN's static permittivity (a mean of 11.7), and the two cells are aligned by the potential at the atoms farthest from the cores. A charge counts only where our own test finds its carriers bound to the defect, and not spread through the cell or along a core. A carrier that only a hybrid's own relaxation would trap is missed.", "search": "At the core the learned potential PET-MAD made 64 relaxations, from unlike sites and from random leaps. At each charge of the main search another learned potential relaxed 44 starts. DFT relaxed 12 structures: the lowest of those and some sites picked for their strain or bonding, and at other charges its own lowest. The perfect crystal was searched likewise, with 9 in DFT.", "known_errors": "This kind of calculation missed its small check against measurements. In Si, r²SCAN binds neutral O 44% and neutral B 90% more strongly than measured, and neutral Au 53% more weakly, though measurements average over sites. A weaker check of sites, mostly against images of nitride alloys, passed with 9 of 10: in eight cases in GaN, AlN and diamond (four from one experiment) r²SCAN puts the solute on the observed side of the core, as its size alone would, and in GaN it picks the dislocation that gathers more Al, but not the one that gathers more Mg. Binding energies in other hosts, and the charge levels, are unchecked. In 15 repeats, a cell with 1.8 times the atoms changed r²SCAN's binding by 0.025 eV (3%) on average, and by up to 0.08 eV (20%) for a charged dopant in GaAs. In 5, a longer line changed it by 0.016 eV (1%) on average. In 29 random cases, two searches from different seeds, one twice as wide and neither with exchanges of atoms, gave main values within 0.05 eV in 25. For a vacancy and an interstitial in SiC they differed by 0.6 and 0.7 eV (19 and 66%). In 6 cases the energy at some charge differed by over 0.1 eV, so the other charges and the levels are less sure. On 67 bindings in 14 semiconductors, r²SCAN in VASP differed by 0.024 eV (2%) on average, and at most by 0.18 eV (43%), for Cu in InP. That leaves out five in which VASP ended in another spin state, and those in which it gave no value. In 58 tests of r²SCAN, PBEsol and RPBE on small cells, these settings gave forces within 0.5% of those at 600 eV with the default cores.", "doubts": ["Some of these results are doubtful; see the notes after them."], "charge": {"at_the_core": 0, "in_the_perfect_crystal": 0}, "binding_energy_eV": {"r²SCAN": 1.72, "HSE06": 1.78, "dielectric-dependent r²SCAN hybrid": 1.67}, "agreement": "All find attraction. They span 0.11 eV, or 6% of their mean size.", "by_charge": {"+1": {"r²SCAN at the core": "8 Si at 2.53–3.14 Å, 0.0 μB", "r²SCAN in the perfect crystal": "4 Si at 2.45–2.74 Å, 0.0 μB", "binding_eV": {"r²SCAN": 1.67, "HSE06": 1.74}}, "0": {"r²SCAN at the core": "10 Si at 2.53–3.14 Å, 1.0 μB", "r²SCAN in the perfect crystal": "4 Si at 2.50 Å, 1.0 μB", "binding_eV": {"r²SCAN": 1.72, "HSE06": 1.78}}, "−1": {"r²SCAN at the core": "7 Si at 2.49–2.77 Å, 0.0 μB", "r²SCAN in the perfect crystal": "4 Si at 2.49 Å, 2.0 μB", "binding_eV": {"r²SCAN": 1.82, "HSE06": 1.92}}}, "charge_levels": {"about": "Transitions between the charges that count, in eV above the perfect crystal's valence edge, so with no shallow, hydrogen-like ones. HSE06 has only the charges that r²SCAN makes stable in or near its gap, at the core or in the crystal. The core's are given only within the window in which the clean core stays neutral, as judged by the clean array's bands and by opening a bond to trap two carriers.", "r²SCAN": {"crystal's_gap": 0.77, "in_the_perfect_crystal": {"+1/0": 0.15, "0/−1": 0.51}, "window": [0.08, 0.59], "at_the_core": {"0/−1": 0.41}, "binding_eV_with_the_Fermi_level_at_the_window's_ends": [1.67, 1.82]}, "HSE06": {"crystal's_gap": 1.15, "in_the_perfect_crystal": {"+1/0": 0.36, "0/−1": 0.81}, "window": [0.1, 0.98], "at_the_core": {"+1/0": 0.32, "0/−1": 0.67}, "binding_eV_with_the_Fermi_level_at_the_window's_ends": [1.74, 1.92]}}, "by_place": {"about": "r²SCAN's binding at each unlike place that it relaxed, with the charge 0 there and in the perfect crystal.", "columns": ["x from the core's middle (Å)", "y", "the clean site's volume (% over the crystal's)", "nearest atoms", "binding (eV)"], "rows": [[0.6, 0.6, -1.2, "10 Si at 2.53–3.14 Å", 1.72], [0.4, -0.8, -1.2, "7 Si at 2.48–2.83 Å", 1.72], [-3.0, -0.9, 0.0, "8 Si at 2.45–3.05 Å", 1.31], [-2.5, 0.7, 1.1, "6 Si at 2.48–3.04 Å", 1.01], [0.6, 3.4, 6.3, "4 Si at 2.50–2.57 Å", 0.57], [-0.4, -2.7, -6.1, "6 Si at 2.42–2.76 Å", 0.45], [-8.3, 9.9, 0.0, "4 Si at 2.50–2.51 Å", 0.04, "between the dislocations"]]}, "structures_in_r²SCAN": {"about": "Of the main states. Atoms are given in Å from the guest, with z along the line, and at the core y normal to {111}. The crystal's nearest neighbours are 2.36 Å apart. A Löwdin charge depends on its basis, and suits only a comparison of the two places.", "clean_core": {"period_ang": 3.85, "in_7.70_ang_of_line": {"rings_of_3_4_5_or_7_atoms": {"5": 2, "7": 6}, "atoms_without_their_four_usual_neighbours": {}}, "shortest_and_longest_bonds_ang": {"Si–Si": [2.31, 2.45]}, "least_and_greatest_bond_angle_deg": [97, 134]}, "at_the_core": {"ang_from_the_core's_middle": 0.9, "side": "away from the extra half-plane (stretched)", "clean_site's_Voronoi_volume_percent_over_the_crystal's": -1.2, "clean_site's_neighbours": {"Si": 4}, "electron's_potential_energy_at_the_clean_site_over_the_far_atoms'_eV": -0.08, "nearest_atoms": "10 Si at 2.53–3.14 Å", "ang_off_its_site": 1.34, "host_atoms_that_moved_over_0.3_bonds": 0, "Lowdin_charge_e": 0.36, "moment_added_to_the_cell_muB": 1.0, "guest's_Hirshfeld_moment_muB": 0.4, "atoms": ["Ta 0.00 0.00 0.00", "Si 1.82 -0.33 -1.73", "Si 1.40 -0.37 2.08", "Si -1.67 -1.10 1.61", "Si -2.64 -0.24 -0.41", "Si 0.04 2.83 -0.09", "Si 0.92 -2.84 -0.08", "Si 1.20 2.04 1.87", "Si -1.44 -1.09 -2.42", "Si 1.24 2.03 -2.00", "Si -2.32 2.10 -0.19", "Si 0.75 -1.13 -3.59"]}, "in_the_perfect_crystal": {"nearest_atoms": "4 Si at 2.50 Å", "ang_off_its_site": 0.0, "host_atoms_that_moved_over_0.3_bonds": 0, "Lowdin_charge_e": 0.65, "moment_added_to_the_cell_muB": 1.0, "guest's_Hirshfeld_moment_muB": 0.65, "relaxation_volume_from_the_cell's_pressure_ang3": 9.9, "atoms": ["Ta 0.00 0.00 0.00", "Si 1.19 -0.85 -2.03", "Si 1.20 -0.84 2.03", "Si -0.01 2.50 0.01", "Si -2.36 -0.82 0.00", "Si -0.01 0.00 -3.87", "Si -0.01 0.01 3.87", "Si 2.25 3.15 0.00", "Si -2.22 -3.17 0.00", "Si -1.13 3.18 -1.95", "Si -3.38 0.01 1.95", "Si 3.38 -0.01 -1.94", "Si 1.13 -3.19 1.94", "Si -3.38 0.01 -1.95", "Si -1.13 3.19 1.95", "Si 3.39 -0.01 1.95", "Si 1.14 -3.19 -1.95"]}}, "notes_on_the_results": {"doubts": ["With the guest replaced by Si again, the dislocation relaxed up to 0.32 eV below the clean cell in r²SCAN. In every method such a fall is taken off the binding of each state whose core has changed in that way, which the main one's hasn't. A state that is only about halfway there is unsure by the whole fall, and a level includes any difference between its two charges' falls."]}, "run_times": ["r²SCAN relaxation of the host alone in the dipole's cell, with a search for lower electronic states, in our DFT code (576 atoms): 340 s on 32 vCPUs (AMD EPYC).", "a search of a defect's sites and shapes, with the learned potential PET-MAD, 2 runs (576 atoms): 411 to 552 s each on 16 vCPUs (AMD EPYC).", "r²SCAN relaxation of the defect in the dipole's cell, with a search for lower electronic states, in our DFT code, 12 runs (576 atoms): 45 to 60 s each on one H100.", "relaxations with a learned potential, and not DFT, 6 runs (576 atoms): 5 to 9 s each on one shared H100.", "r²SCAN relaxation of the host after the guest has left, in the dipole's cell, with a search for lower electronic states, in our DFT code (576 atoms): 29 s on one H100.", "HSE06 single point of the defect in the dipole's cell, with a search for lower electronic states, in our DFT code, 3 runs (576 atoms): 59 to 64 s each on one H100.", "HSE06 single point of the host alone in the dipole's cell, with a search for lower electronic states, in our DFT code (576 atoms): 47 s on one H200.", "r²SCAN relaxation of carriers that the clean core traps, in the dipole's cell, with a search for lower electronic states, in our DFT code, 2 runs (576 atoms): 328 to 1,663 s each on 32 vCPUs (AMD EPYC).", "dielectric-dependent r²SCAN hybrid single point of the defect in the dipole's cell, with a search for lower electronic states, in our DFT code (576 atoms): 75 s on one H100.", "dielectric-dependent r²SCAN hybrid single point of the host alone in the dipole's cell, with a search for lower electronic states, in our DFT code (576 atoms): 59 s on one H200.", "r²SCAN relaxation of the host alone in the perfect supercell, with a search for lower electronic states, in our DFT code (576 atoms): 321 s on 32 vCPUs (AMD EPYC).", "r²SCAN relaxation of the defect in the perfect supercell, with a search for lower electronic states, in our DFT code, 9 runs (576 atoms): 44 to 143 s each on one H100.", "HSE06 single point of the defect in the perfect supercell, with a search for lower electronic states, in our DFT code, 3 runs (576 atoms): 58 to 212 s each on one H100.", "HSE06 single point of the host alone in the perfect supercell, with a search for lower electronic states, in our DFT code (576 atoms): 47 s on one H100.", "dielectric-dependent r²SCAN hybrid single point of the defect in the perfect supercell, with a search for lower electronic states, in our DFT code (576 atoms): 251 s on one H100.", "dielectric-dependent r²SCAN hybrid single point of the host alone in the perfect supercell, with a search for lower electronic states, in our DFT code (576 atoms): 56 s on one H200."]}